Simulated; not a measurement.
{"formula": "InF3", "space_group": "R-3c", "property": "the band gap as a Kohn–Sham gap plus an explicit derivative discontinuity", "method": {"name": "the GLLB-SC potential, starting from the crystal as relaxed in r²SCAN", "program": "GPAW 26.7.0", "run_in": "GLLB-SC", "in_general": "Kuisma and colleagues' potential (2010) models exact exchange, and jumps when an electron is added. It runs self-consistently on the ground state's structure, in any antiferromagnetic order, without spin–orbit coupling. Against measured gaps (Tran and Blaha's list, 2017), at measured cells, ours err by 0.35 eV without bias for 29 common s–p semiconductors. They average 0.8 eV too high for 19 wide-gap insulators, and 0.9 too low for four copper(I) compounds. GPAW gives the levels and the discontinuity, and our own scripts find the band edges. Any check in JDFTx uses pseudopotentials from an atomic solver of our own, since it can't read GPAW's files."}, "values": {"band_gap_in_GLLB-SC_in_eV": 7.93, "excess_of_the_least_direct_gap_over_the_band_gap_in_GLLB-SC_in_eV": 0}, "structure": {"cell": {"a": 5.296, "c": 14.602}, "sites": [["In", "6b", 0, 0, 0], ["F", "18e", 0.3671, 0, 0.25]], "relaxed_in": "r²SCAN", "starting_structure": "a measured one from the Crystallography Open Database"}, "notes_on_the_results": {"notes": ["Band gap in GLLB-SC, by GPAW, on the structure that r²SCAN gave: 7.93 eV, direct, at Γ.", "The Kohn–Sham levels lie 5.76 eV apart, and the derivative discontinuity raises the empty ones by 2.17 eV.", "Band gap in r²SCAN itself, by our DFT code in the ground state: 5.13 eV, indirect, from the zone-boundary point k = (0, 0.5, 1) to Γ. Here k is in the reciprocal axes of the conventional cell."]}, "run_times": {"this_calculation": ["GPAW, GLLB-SC ground state and band-edge search (8 atoms, 108 k-points): 59 s on 16 vCPUs (AMD EPYC)."]}}